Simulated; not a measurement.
{"formula": "Bi2AsS2", "space_group": "C2/m", "property": "dielectric response", "method": {"name": "r²SCAN perturbation theory for the field, and r²SCAN+rVV10 finite displacements for the vibrations, at 0 K", "program": "dft", "known_error": "In our tests of r²SCAN on salts of Pb or Bi, without spin–orbit coupling, the static permittivity was typically 17% from the measured one and up to 68% (12 crystals), and the electronic permittivity was typically 26% too low where it was over 10 (6 crystals)."}, "notes": ["The indices and the reflectance, at normal incidence, hold well below the gap and above the vibrations, and the polarisability is by Clausius and Mossotti's relation. A single permittivity is a mean over directions, and the single index and the reflectance follow from the mean electronic permittivity. The principal indices are listed lowest first, and the birefringence is their spread.", "Tensors have x along a and y in the plane of a and b, and a Born tensor is that of the atom at its site's listed position, with a row for each direction of the field. An element's sites are numbered in the structure's order.", "The listed frequencies are harmonic, at Γ and transverse, with each degenerate set given once. Stability away from Γ wasn't calculated.", "The remaining notes are on the crystal's structure and ground state.", "Without spin–orbit coupling, the gap in r²SCAN+rVV10 of a compound of Pb, Bi or Po can be far wider than the real one, as it is in PbTe and Bi₂Te₃.", "With spin–orbit coupling a gap in r²SCAN+rVV10 is usually too narrow, so it needn't be nearer the real one than the gap without."], "caution": "Some of these results are doubtful; see the notes after them.", "values": {"static_permittivity": 41.3, "electronic_permittivity": 15.1, "ionic_permittivity": 26.2, "refractive_index": 3.89, "principal_refractive_indices": [3.731, 3.902, 4.02], "birefringence": 0.288, "reflectance_below_the_gap": 0.349, "electronic_polarisability_Å3_per_formula_unit": 25.3, "static_permittivity_tensor": [[21.2, 0, -6.6], [0, 65.5, 0], [-6.6, 0, 37.4]], "electronic_permittivity_tensor": [[14.7, 0, -0.6], [0, 16.2, 0], [-0.6, 0, 14.5]], "born_charges_e": [{"site": "Bi1", "mean": 5.1, "tensor": [[3.42, 0, -0.2], [0, 6.63, 0], [0.85, 0, 5.26]]}, {"site": "Bi2", "mean": 2.9, "tensor": [[3.76, 0, -0.85], [0, 2.33, 0], [-2.25, 0, 2.61]]}, {"site": "As", "mean": -1.0, "tensor": [[-1.02, 0, 0.16], [0, -1.16, 0], [0.7, 0, -0.82]]}, {"site": "S1", "mean": -3.43, "tensor": [[-3.04, 0, 0.09], [0, -3.65, 0], [-0.58, 0, -3.61]]}, {"site": "S2", "mean": -3.57, "tensor": [[-3.12, 0, 0.81], [0, -4.15, 0], [1.26, 0, -3.43]]}], "infrared_active_frequencies_cm-1": [32, 43, 60, 90, 109, 167, 172, 193, 205, 209, 251, 276], "permittivity_that_each_adds": [4.54, 0.08, 3.2, 1.82, 11.6, 0.05, 2.68, 0.16, 0.24, 0.53, 0.57, 0.77], "other_optical_frequencies_cm-1": [36, 46, 47, 74, 80, 89, 166, 171, 181, 192, 209, 216, 259, 273, 290], "highest_polar_longitudinal_frequency_cm-1": 302}, "structure": {"cell": {"a": 10.841, "b": 4.057, "c": 12.699, "beta": 112.94}, "sites": [["Bi", "4i", 0.087, 0, 0.3975], ["Bi", "4i", 0.2736, 0, 0.8331], ["As", "4i", 0.1152, 0, 0.0088], ["S", "4i", 0.3317, 0, 0.4211], ["S", "4i", 0.4737, 0, 0.7634]], "relaxed_in": "r²SCAN+rVV10", "starting_structure": "a calculated one, made by putting other elements into a structure from the Materials Project or the Crystallography Open Database and relaxing it with the learned potential PET-OMat"}, "ground_state": {"method": "r²SCAN+rVV10", "program": "dft", "energy_above_hull_meV_per_atom": 15, "magnetic_order": "none"}, "notes_on_the_results": {"notes": ["Light that passes straight through the layers has indices of 3.792 and 4.020, which differ by 0.228. The least direct gap is only 0.50 eV in r²SCAN, whose gaps are usually too narrow, and spin–orbit coupling is left out, so the electronic permittivity and the figures that follow from it may be far off.", "For a field straight across the layers the static permittivity is 21.7. Of the 26.2 that the ions add to the mean permittivity, 11.6 comes from the vibration at 109 cm⁻¹ (kinetic energy 87% S and 13% Bi), 4.54 from that at 32 cm⁻¹ (88% Bi and 11% As) and 3.20 from that at 60 cm⁻¹ (79% Bi and 18% S). The polar vibrations' mean frequency, weighted by what each adds and taken over inverse squares, is 63 cm⁻¹.", "The lowest optical vibration's kinetic energy is 88% Bi and 11% As, and the highest one's 94% S.", "Spin–orbit coupling closes the gap in r²SCAN+rVV10, so these values, which leave it out, may be far off.", "The structure's symmetry forbids piezoelectricity."]}, "run_times": {"this_property": ["r²SCAN+rVV10 finite-difference Γ-point phonons with their ground state (10 atoms, 180 k-points): 1.9 min on 16 vCPUs (AMD EPYC).", "r²SCAN DFPT permittivity and Born charges with their ground state (10 atoms, 180 k-points, further k-points of its own for the field's response): 2.2 min on 16 vCPUs (AMD EPYC).", "Together these used 66 vCPU-minutes."]}}